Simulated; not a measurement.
{"reaction": "Ti(NMe2)3(NiPr2) → Ti(NHiPr)(NMe2)3 + propene", "what": "Loss of an alkene from NiPr2 in (diisopropylamido)tris(dimethylamido)titanium, in the gas", "ligands": {"NMe2": "dimethylamido", "NiPr2": "diisopropylamido", "NHiPr": "isopropylamido"}, "about": "Each species is calculated as one uncharged molecule in vacuum, in its lowest form found, whatever its form in a real solid, liquid or vapour. Molecules are chosen to fill series, and some have never been made.", "series": ["Loss of an alkene from NiPr2 in M(NMe2)3(NiPr2), in the gas", "Loss of an alkene from X in Ti(NMe2)3X, in the gas", "Loss of an alkene from NiPr2 in Ti(NiPr2)Z3, in the gas"], "method": {"program": "The DFT code, in Gaussian basis sets, with all electrons and scalar relativity (X2C).", "structures": "Shapes, conformers and spins were searched with the learned potential OrbMol-v2. The lowest few of each spin were then relaxed in PBE0-D3(BJ), which also gave the harmonic vibrations. That used x2c-TZVPPall on C and H, and the energies' basis on other atoms.", "energies": "Single points on those structures, each with a search for lower electronic states, in x2c-TZVPPall (quadruple zeta from K on) with added diffuse functions, and with no counterpoise correction. Open shells are unrestricted, and so is a singlet where that lowers it. Each species has the spin that is lowest in ωB97M-V, which is the main method. ωB97M(2) is a double hybrid.", "thermal_terms": "An ideal gas at 1 bar, of rigid rotors with PBE0-D3(BJ)'s unscaled harmonic vibrations. The entropy of modes under about 100 cm⁻¹ is damped by Grimme's formula. Only one conformer counts, so entropies and free energies of floppy molecules are rough. All the methods share these terms, and the spin–orbit shift.", "charges_and_bond_orders": "Intrinsic charges and spin populations come from the DFT code's own form of intrinsic atomic orbitals, and bond orders are Wiberg–Mayer indices in similar orbitals.", "spin_orbit_coupling": "Only degenerate radicals' first-order lowering is counted, from their PBE0 orbitals, or for a free atom from the DFT code's built-in PBE atom."}, "check_against_measurements": "This kind of step is unchecked, as the check had no such case. On 16 measured enthalpies of reductive elimination (of H2, CH4, SiH4 or a halogen, mostly from groups 13 and 14), ωB97M-V is off by a mean of 11 kJ/mol (3.7%), and passes the marks that were set beforehand.", "check_of_the_search": "Of 139 random reactions that were searched again, with 2.5 times the effort and other random starts, 0 of 263 species and 2 of 32 saddles came out over 4 kJ/mol lower. The largest fall in a barrier was 41 kJ/mol (13%). The reaction enthalpies moved by a mean of 0.1 kJ/mol (0.04%). That leaves out 1 whose repeat hadn't ended.", "products_less_reactants": {"enthalpy_at_298_K_kJ_per_mol": {"ωB97M-V": 70.9, "PBE0-D3(BJ)": 78.5, "r²SCAN-D4": 69.3, "ωB97M(2)": 75.4}, "agreement": "The 4 values agree on its sign. They span 9 kJ/mol, or 13% of ωB97M-V's.", "its_parts_kJ_per_mol": {"ωB97M-V electronic energy": 82.1, "spin–orbit shift": 0.0, "PBE0-D3(BJ) zero-point energy": -15.1, "heating to 298 K": 3.9}, "PBE0-D3(BJ)_entropy_at_298_K_J_per_mol_K": 206, "ωB97M-V_Gibbs_energy_at_1_bar_kJ_per_mol": {"298 K": 9, "500 K": -32, "700 K": -72}, "D3(BJ)_dispersion's_part_of_PBE0's_value_kJ_per_mol": 32.1}, "barrier": {"path": "One step, in the reactant's spin, in which a hydrogen moves from the alkyl group's second carbon to the ligand's donor atom, whose bond to that group breaks. No other mechanism was searched, and one may be faster.", "search": "It's the lowest found in 48 tries with the learned potential OrbMol-v2, refined in PBE0-D3(BJ). Only the potential's own saddle, which lies close by, was followed downhill to both sides.", "check_against_measurements": "This kind of step is unchecked, as the check had no such case. A check on 9 measured activation energies (of β-hydride elimination from alkyls of B, Al and Ga, and of the decay of SiH4, Si2H6 and GeH4) missed its marks, as only 5 gave a saddle in PBE0. With ωB97M-V added for such saddles, 9 of the same cases give one, and ωB97M-V is off by a mean of 10 kJ/mol (6.3%), and most on Si2H6, whose saddle lies under its products. Its changes between like molecules are 83% off, and too few are clear for a verdict.", "from_the_separate_reactants_to_the_saddle_without_tunnelling": {"enthalpy_at_298_K_kJ_per_mol": {"ωB97M-V": 281.4, "PBE0-D3(BJ)": 272.6, "r²SCAN-D4": 264.2, "ωB97M(2)": 282.2}, "agreement": "The 4 values agree on its sign. They span 18 kJ/mol, or 6% of ωB97M-V's.", "its_parts_kJ_per_mol": {"ωB97M-V electronic energy": 296.6, "spin–orbit shift": 0.0, "PBE0-D3(BJ) zero-point energy": -14.6, "heating to 298 K": -0.7}, "PBE0-D3(BJ)_entropy_at_298_K_J_per_mol_K": -7, "ωB97M-V_Gibbs_energy_at_1_bar_kJ_per_mol": {"298 K": 283, "500 K": 284, "700 K": 285}, "D3(BJ)_dispersion's_part_of_PBE0's_value_kJ_per_mol": -5.5}, "saddle_in_PBE0-D3(BJ)": {"imaginary_wavenumber_cm⁻¹": 854, "breaking": [{"bond": "C–H", "length_Å": 1.731, "order": 0.27}, {"bond": "N–C", "length_Å": 1.561, "order": 0.86}], "forming": [{"bond": "N–H", "length_Å": 1.135, "order": 0.59}], "moving_hydrogen's_intrinsic_charge_e": 0.27, "centre's_intrinsic_charge_e": 1.33, "atoms_Å": "Ti 0.000 0.000 0.000; C 1.363 1.141 -2.354; N 0.170 1.081 -1.548; C -0.886 1.888 -2.103; H 2.135 0.477 -1.961; H 1.778 2.159 -2.384; H 1.158 0.845 -3.393; H -1.149 1.559 -3.118; H -1.786 1.836 -1.491; H -0.588 2.944 -2.170; C -2.789 0.451 0.595; N -1.811 -0.496 0.117; C -2.385 -1.780 -0.183; H -2.326 1.398 0.882; H -3.552 0.658 -0.169; H -3.304 0.075 1.488; H -1.627 -2.470 -0.555; H -3.175 -1.699 -0.943; H -2.837 -2.231 0.711; C 0.997 -2.212 -1.504; N 1.145 -1.477 -0.272; C 2.214 -1.974 0.553; H 0.204 -1.781 -2.121; H 0.741 -3.264 -1.317; H 1.922 -2.197 -2.096; H 2.054 -3.026 0.825; H 2.294 -1.400 1.477; H 3.182 -1.911 0.036; C -0.273 -0.881 2.990; C 0.371 0.489 3.038; C -0.471 1.485 3.776; N 0.414 1.162 1.630; C 1.479 2.195 1.608; C 1.084 3.361 0.724; C 2.826 1.616 1.219; H 0.169 -1.566 2.260; H -0.172 -1.341 3.974; H -1.339 -0.791 2.776; H 1.420 0.386 3.346; H -1.250 1.034 4.392; H 0.089 2.223 4.352; H -0.463 1.737 2.064; H 1.542 2.574 2.634; H 0.990 3.053 -0.317; H 1.840 4.147 0.786; H 0.131 3.779 1.052; H 3.598 2.385 1.282; H 2.814 1.240 0.193; H 3.117 0.797 1.879"}}, "rates": {"method": "Transition-state theory for this one path, with no tunnelling or recrossing. It's capped where the step or its reverse would outrun the collisions of hard spheres 5 Å across. It's the forward rate alone, in the high-pressure limit, so a small molecule at a reactor's pressure can be far slower, and a surface far faster. The rates aren't checked against measurements, and an error of 10 kJ/mol changes one 8-fold at 300 °C. The methods share their entropies, whose error can be tenfold too, and isn't in the spread.", "200 °C": {"log10_of_the_rate_per_s": {"ωB97M-V": -18.4, "PBE0-D3(BJ)": -17.4, "r²SCAN-D4": -16.5, "ωB97M(2)": -18.5}, "spread_across_methods_in_powers_of_ten": 2.0, "in_ωB97M-V": {"set_by": "the saddle", "ΔH_kJ_per_mol": 281, "log10_of_the_prefactor_of_exp(−ΔH/RT)_per_s": 12.7}}, "300 °C": {"log10_of_the_rate_per_s": {"ωB97M-V": -12.8, "PBE0-D3(BJ)": -12.1, "r²SCAN-D4": -11.3, "ωB97M(2)": -12.9}, "spread_across_methods_in_powers_of_ten": 1.6, "in_ωB97M-V": {"set_by": "the saddle", "ΔH_kJ_per_mol": 281, "log10_of_the_prefactor_of_exp(−ΔH/RT)_per_s": 12.8}}, "400 °C": {"log10_of_the_rate_per_s": {"ωB97M-V": -9.0, "PBE0-D3(BJ)": -8.3, "r²SCAN-D4": -7.6, "ωB97M(2)": -9.0}, "spread_across_methods_in_powers_of_ten": 1.4, "in_ωB97M-V": {"set_by": "the saddle", "ΔH_kJ_per_mol": 281, "log10_of_the_prefactor_of_exp(−ΔH/RT)_per_s": 12.9}}}, "species": [{"species": "Ti(NMe2)3(NiPr2)", "name": "(diisopropylamido)tris(dimethylamido)titanium", "formula": "C12H32N4Ti", "spin": "singlet", "starts_relaxed": {"by the learned potential": 48, "by DFT, until clearly higher": 2}, "in_PBE0-D3(BJ)": {"bonds_to_the_centre": [{"ligand": "NMe2", "count": 3, "distances_Å": {"Ti–N": 1.913}, "bond_order": 0.93, "relaxed_force_constant_N_per_m": 292, "ligand's_intrinsic_charge_e": -0.35}, {"ligand": "NiPr2", "count": 1, "distances_Å": {"Ti–N": 1.904}, "bond_order": 0.97, "relaxed_force_constant_N_per_m": 290, "ligand's_intrinsic_charge_e": -0.31}], "angles_degrees": {"N–Ti–N": [107, 109, 114]}, "centre's_charge_e": {"intrinsic": 1.31, "Bader": 2.12}, "dipole_moment_D": 0.37, "highest_filled_level_eV": -5.59, "orbital_gap_eV": 5.15, "zero_point_energy_kJ_per_mol": 1154.9, "entropy_at_298_K_J_per_mol_K": 695, "strongest_harmonic_infrared_bands_[cm⁻¹,km/mol]": [[992, 361], [1290, 158], [2960, 342], [2967, 451], [2993, 224]], "atoms_Å": "Ti 0.000 0.000 0.000; C -0.833 -1.058 2.681; N -0.986 -0.080 1.637; C -2.032 0.862 1.937; H -1.758 -1.634 2.837; H -0.584 -0.585 3.643; H -0.035 -1.761 2.442; H -2.122 1.612 1.149; H -1.847 1.392 2.884; H -3.009 0.364 2.036; C -0.620 -1.215 -2.583; N -1.154 -0.602 -1.394; C -2.590 -0.666 -1.353; H 0.471 -1.176 -2.587; H -0.975 -0.708 -3.493; H -0.920 -2.270 -2.666; H -2.950 -1.705 -1.386; H -2.976 -0.209 -0.442; H -3.041 -0.143 -2.210; C 2.900 -0.972 0.227; N 1.485 -1.190 0.112; C 1.159 -2.594 0.060; H 3.445 -1.382 -0.636; H 3.127 0.091 0.288; H 3.310 -1.455 1.126; H 1.639 -3.091 -0.796; H 0.080 -2.743 -0.035; H 1.487 -3.121 0.969; C -1.377 2.980 -1.440; C 0.127 2.750 -1.389; C 0.651 2.302 -2.747; N 0.494 1.806 -0.342; C 1.353 2.320 0.719; C 2.701 2.821 0.203; C 0.675 3.387 1.573; H -1.891 2.043 -1.664; H -1.745 3.355 -0.483; H -1.637 3.706 -2.214; H 0.594 3.715 -1.160; H 0.189 1.355 -3.031; H 1.732 2.158 -2.716; H 0.421 3.039 -3.520; H 1.562 1.470 1.388; H 2.580 3.731 -0.390; H 3.183 2.075 -0.429; H 3.368 3.058 1.034; H -0.243 3.000 2.014; H 1.335 3.715 2.380; H 0.425 4.266 0.974"}}, {"species": "Ti(NHiPr)(NMe2)3", "name": "tris(dimethylamido)(isopropylamido)titanium", "formula": "C9H26N4Ti", "spin": "singlet", "starts_relaxed": {"by the learned potential": 40, "by DFT, until clearly higher": 2}, "in_PBE0-D3(BJ)": {"bonds_to_the_centre": [{"ligand": "NHiPr", "count": 1, "distances_Å": {"Ti–N": 1.915}, "bond_order": 0.93, "relaxed_force_constant_N_per_m": 289, "ligand's_intrinsic_charge_e": -0.38}, {"ligand": "NMe2", "count": 1, "distances_Å": {"Ti–N": 1.887}, "bond_order": 0.99, "relaxed_force_constant_N_per_m": 312, "ligand's_intrinsic_charge_e": -0.3}, {"ligand": "NMe2", "count": 2, "distances_Å": {"Ti–N": 1.899}, "bond_order": 0.98, "relaxed_force_constant_N_per_m": 308, "ligand's_intrinsic_charge_e": -0.32}], "angles_degrees": {"N–Ti–N": [106, 108, 109, 110, 113]}, "centre's_charge_e": {"intrinsic": 1.33, "Bader": 2.12}, "dipole_moment_D": 0.44, "highest_filled_level_eV": -5.8, "orbital_gap_eV": 5.41, "zero_point_energy_kJ_per_mol": 930.5, "entropy_at_298_K_J_per_mol_K": 636, "strongest_harmonic_infrared_bands_[cm⁻¹,km/mol]": [[598, 110], [992, 393], [1291, 107], [2965, 653], [2998, 201]], "atoms_Å": "Ti 0.000 0.000 0.000; C -0.786 -3.177 2.441; C -1.383 -1.862 1.954; C -2.903 -1.879 2.071; N -0.953 -1.546 0.607; H -1.130 -4.002 1.810; H -1.084 -3.395 3.469; H 0.303 -3.146 2.393; H -1.003 -1.066 2.608; H -3.320 -2.667 1.436; H -3.325 -0.928 1.743; H -3.225 -2.070 3.098; H -1.225 -2.278 -0.039; C -0.452 -0.536 -2.701; N 0.612 -0.289 -1.761; C 1.922 -0.349 -2.344; H -0.453 0.198 -3.520; H -1.429 -0.468 -2.207; H -0.381 -1.537 -3.150; H 2.682 -0.161 -1.585; H 2.045 0.400 -3.139; H 2.122 -1.333 -2.793; C 2.331 -0.833 1.476; N 1.481 0.286 1.153; C 1.889 1.495 1.816; H 1.990 -1.738 0.969; H 2.340 -1.039 2.557; H 3.372 -0.650 1.171; H 1.882 1.378 2.910; H 1.220 2.315 1.555; H 2.911 1.785 1.532; C -1.881 1.858 1.205; N -1.039 1.594 0.068; C -1.166 2.596 -0.955; H -1.752 1.093 1.975; H -2.947 1.877 0.933; H -1.643 2.828 1.665; H -0.882 3.591 -0.581; H -0.522 2.363 -1.804; H -2.201 2.676 -1.322"}}, {"species": "propene", "name": "propene", "formula": "C3H6", "smiles": "C=CC", "spin": "singlet"}], "run_times": ["search over shapes, conformers and spins, with the learned potential OrbMol-v2, 3 runs (9 to 49 atoms): 18 to 816 s each on 4 vCPUs (AMD EPYC).", "PBE0-D3(BJ) relaxations and vibrations, in the DFT code (49 atoms): 656 s on 32 vCPUs (AMD EPYC).", "single points in four functionals, with PBE0's charges and bond orders, in the DFT code, 2 runs (49 atoms): 345 to 353 s each on 32 vCPUs (AMD EPYC).", "PBE0-D3(BJ) relaxations and vibrations, in the DFT code (40 atoms): 869 s on 16 vCPUs (AMD EPYC).", "single points in four functionals, with PBE0's charges and bond orders, in the DFT code (40 atoms): 391 s on 16 vCPUs (AMD EPYC).", "PBE0-D3(BJ) relaxations and vibrations, in the DFT code (9 atoms): 12 s on 4 vCPUs (AMD EPYC).", "single points in four functionals, with PBE0's charges and bond orders, in the DFT code (9 atoms): 27 s on 4 vCPUs (AMD EPYC).", "search for the saddle point, with the learned potential OrbMol-v2 (49 atoms): 3,795 s on 4 vCPUs (AMD EPYC).", "PBE0-D3(BJ) saddle search and vibrations, in the DFT code (49 atoms): 499 s on 32 vCPUs (Intel Xeon)."]}